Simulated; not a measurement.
{"formula": "NiCoCl4", "space_group": "P2/m", "property": "Bader charges", "method": {"name": "r²SCAN+U+rVV10 (U = 2.4 eV on Ni and 2.3 eV on Co), with Bader's analysis of the density", "program": "our DFT code", "known_error": "In our tests on over 100 crystals, our DFT code's and VASP's mean charges of an element differed by 0.01 e in the median, and by about 0.3 e at most, in perchlorates, where our DFT code's match a calculation with all the electrons."}, "notes": ["A Bader charge is not an oxidation state: in a salt it's usually smaller, and in an alloy it also counts how the atoms share the space.", "Our own script averages the atoms' charges, and gives any maximum of the density on a bond between two like atoms of a non-metal or metalloid to those atoms.", "The remaining notes are on the crystal's structure and ground state.", "In our tests on five chlorides and bromides, the gap in r²SCAN with a U was up to 1.5 eV too narrow.", "r²SCAN+U+rVV10 can choose the wrong magnetic order, or give one to a crystal that really has none."], "structure": {"cell": {"a": 6.092, "b": 3.507, "c": 6.09, "beta": 109.51}, "sites": [["Ni", "1a", 0, 0, 0], ["Co", "1e", 0.5, 0.5, 0], ["Cl", "2m", 0.2513, 0, 0.7682], ["Cl", "2n", 0.2396, 0.5, 0.2313]], "relaxed_in": "r²SCAN+U+rVV10 (U = 2.4 eV on Ni and 2.3 eV on Co)", "starting_structure": "a calculated one from the Alexandria database"}, "values": {"mean_charges_e": {"Ni": 1.17, "Co": 1.26, "Cl": -0.61}, "mean_basin_volumes_Å3": {"Ni": 10.0, "Co": 10.3, "Cl": 25.6}}, "ground_state": {"method": "r²SCAN+U+rVV10", "program": "our DFT code", "energy_above_hull_meV_per_atom": 2, "magnetic_order": "antiferromagnetic"}, "run_times": {"this_property": ["Our DFT code, r²SCAN+U+rVV10 single point with Bader charges (12 atoms, 162 k-points, spin-polarised): 24 s on 16 vCPUs (Intel Xeon)."]}}